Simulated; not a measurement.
{"material": "amorphous Lu₀.₈Nb₀.₂O₁.₇ on Ge", "family": "amorphous insulators on silicon, germanium and other cubic channels", "design": {"channel": "Ge", "host": "Lu", "guest": "Nb", "share": 0.2, "nitrogen": 0}, "what": "one cell of amorphous Lu₀.₈Nb₀.₂O₁.₇", "formula": "Lu29Nb7O61", "method": "Quenched from the melt with the learned potential PET-MAD, which also gave the vibrations, and relaxed with its cell in r²SCAN (our DFT code). The gap with vibrations is from one snapshot, so its difference from the gap at rest is noisy. A gap is at Γ. It passes over one filled level for every 20 anions, and up to as many empty ones that are spread over fewer than ten atoms. The optical permittivity is from r²SCAN in VASP.", "check_against_measurements": {"summary": "This method failed its check, against internal photoemission from one group on 12 channels and photoemission from seven groups on silicon. Between channels, a change in the insulator's conduction edge over the channel's valence edge was 0.68 eV off (root mean square), where 0.5 was allowed and predicting no change gives 0.70. A change of insulator was 0.69 eV off for electrons, against 0.64, and 0.87 for holes, against 0.92. Without silica, both were about twice as far off as predicting no change. Against internal photoemission, the conduction edges of insulators other than silica lay 0.5 eV too low on silicon, on average, and 0.5 eV too high on germanium. Barriers for holes were 0.7 eV too high on average, and Al₂O₃'s and HfO₂'s on silicon 0.9 to 2.3 eV too high. Nine of the alloy channels weren't compared, SiGe among them. The channel's gap, which the barrier for electrons subtracts, is unchecked, as are the density, the permittivity and the bonds.", "properties": {}}, "caveats": ["By our own rule, a cell is partly crystallised if its cations' strongest Bragg peak is over half a perfect crystal's. Glassy ones have 0.15 to 0.4 of it, and some lie between.", "The hybrid's gaps of these glasses can miss those of real films by about 2 eV either way. Silica's is 9.9 eV against a measured 8.9 (Afanas'ev and Stesmans, 2000)."], "quench_ps": 13.8, "partly_crystallised": false, "density_g_cm3": 7.861, "optical_permittivity_zz": 3.702, "gap_ev": {"r2scan": 3.661, "hse06": 4.87, "dielectric_dependent_pbe0": 5.832, "dielectric_dependent_pbe0_with_vibrations": 5.488}, "cations": {"Lu": {"anions_around": 6.103, "median_bond_angstrom": 2.239}, "Nb": {"anions_around": 5.286, "median_bond_angstrom": 1.947}}, "largest_force_left_ev_angstrom": 0.049, "structure_from_learned_potential": {"lattice_angstrom": [[11.216, 0.0, 0.0], [0.0, 11.216, 0.0], [0.0, 0.0, 11.216]], "sites_fractional": [["O", 0.588, 0.5865, 0.9524], ["O", 0.8675, 0.4987, 0.8857], ["O", 0.0071, 0.6433, 0.2719], ["O", 0.1165, 0.0594, 0.5446], ["Lu", 0.5017, 0.2355, 0.3156], ["Nb", 0.6217, 0.5487, 0.1095], ["O", 0.4239, 0.7404, 0.424], ["Lu", 0.3548, 0.2918, 0.8149], ["Lu", 0.1344, 0.6106, 0.4165], ["O", 0.7094, 0.7472, 0.616], ["O", 0.6482, 0.9246, 0.4076], ["Lu", 0.321, 0.1345, 0.5873], ["O", 0.5305, 0.5397, 0.5914], ["O", 0.497, 0.4186, 0.3565], ["O", 0.592, 0.176, 0.1647], ["Lu", 0.619, 0.6252, 0.7472], ["Nb", 0.1231, 0.7169, 0.808], ["O", 0.2256, 0.513, 0.2716], ["Lu", 0.1406, 0.6249, 0.1284], ["Nb", 0.0498, 0.1419, 0.4018], ["O", 0.1863, 0.2529, 0.9361], ["O", 0.2265, 0.4816, 0.0105], ["Lu", 0.3844, 0.5726, 0.9686], ["O", 0.4661, 0.2209, 0.6706], ["Lu", 0.3622, 0.5922, 0.6517], ["Lu", 0.1144, 0.4175, 0.6149], ["Nb", 0.8, 0.9853, 0.0538], ["O", 0.6396, 0.2262, 0.4483], ["Lu", 0.2793, 0.8525, 0.0496], ["O", 0.2842, 0.7143, 0.8857], ["O", 0.3312, 0.6839, 0.1294], ["O", 0.7255, 0.4168, 0.1397], ["O", 0.1182, 0.8103, 0.1374], ["Lu", 0.317, 0.8914, 0.4044], ["Lu", 0.3436, 0.8819, 0.7705], ["Lu", 0.8421, 0.6383, 0.5245], ["Nb", 0.1623, 0.0838, 0.9005], ["O", 0.6448, 0.9234, 0.1102], ["Lu", 0.4121, 0.5845, 0.2956], ["O", 0.6461, 0.9948, 0.6625], ["O", 0.0129, 0.097, 0.8417], ["Lu", 0.0428, 0.8723, 0.577], ["Lu", 0.7894, 0.8832, 0.7444], ["Lu", 0.9796, 0.1623, 0.6702], ["Lu", 0.7383, 0.0686, 0.4983], ["O", 0.9859, 0.3448, 0.7577], ["O", 0.1568, 0.7979, 0.4268], ["O", 0.4165, 0.9261, 0.9385], ["O", 0.0462, 0.6485, 0.9547], ["O", 0.3645, 0.9568, 0.2097], ["O", 0.1992, 0.0475, 0.0687], ["O", 0.0231, 0.2723, 0.5033], ["O", 0.7851, 0.645, 0.1283], ["O", 0.2049, 0.7721, 0.6666], ["O", 0.0024, 0.5438, 0.5266], ["Lu", 0.1999, 0.3627, 0.156], ["Lu", 0.5509, 0.8399, 0.555], ["O", 0.9193, 0.7969, 0.4554], ["O", 0.9026, 0.0822, 0.3818], ["Lu", 0.8775, 0.5103, 0.2311], ["O", 0.5778, 0.6639, 0.2272], ["O", 0.2795, 0.0778, 0.7797], ["O", 0.6988, 0.3232, 0.8652], ["O", 0.3442, 0.2276, 0.1725], ["O", 0.7283, 0.7383, 0.8461], ["O", 0.3457, 0.1192, 0.3874], ["O", 0.1636, 0.8982, 0.8783], ["O", 0.2517, 0.5137, 0.5256], ["O", 0.7561, 0.494, 0.6561], ["O", 0.4702, 0.4799, 0.1258], ["O", 0.9736, 0.7721, 0.7359], ["O", 0.3814, 0.9471, 0.5784], ["O", 0.7936, 0.2311, 0.6735], ["O", 0.8737, 0.894, 0.9378], ["O", 0.8545, 0.8935, 0.1919], ["O", 0.8938, 0.9976, 0.6233], ["Lu", 0.8591, 0.6925, 0.9604], ["Lu", 0.6883, 0.8194, 0.256], ["O", 0.0212, 0.4391, 0.1152], ["O", 0.4722, 0.7464, 0.713], ["O", 0.4891, 0.198, 0.9158], ["Lu", 0.6324, 0.4226, 0.4857], ["O", 0.1257, 0.2205, 0.2678], ["Lu", 0.013, 0.8437, 0.2854], ["Lu", 0.0591, 0.4445, 0.9186], ["Nb", 0.262, 0.0927, 0.225], ["Lu", 0.7108, 0.2505, 0.046], ["O", 0.3959, 0.4787, 0.8014], ["O", 0.1374, 0.5522, 0.7626], ["O", 0.1408, 0.0023, 0.3186], ["O", 0.2213, 0.275, 0.6692], ["Lu", 0.6155, 0.1617, 0.7692], ["O", 0.8566, 0.1364, 0.0868], ["O", 0.7672, 0.527, 0.3917], ["Nb", 0.8175, 0.3856, 0.7659], ["Lu", 0.5132, 0.0518, 0.0352], ["O", 0.6869, 0.0693, 0.9364]]}, "structure_after_r2scan": {"lattice_angstrom": [[11.419, 0.262, -0.062], [0.262, 11.071, -0.331], [-0.062, -0.331, 11.213]], "sites_fractional": [["O", 0.5794, 0.6134, 0.9374], ["O", 0.8672, 0.5119, 0.8947], ["O", 0.0155, 0.6445, 0.271], ["O", 0.1074, 0.0557, 0.5507], ["Lu", 0.4949, 0.2255, 0.3274], ["Nb", 0.638, 0.575, 0.0868], ["O", 0.4195, 0.7228, 0.416], ["Lu", 0.3423, 0.2858, 0.828], ["Lu", 0.1471, 0.603, 0.4165], ["O", 0.7076, 0.7524, 0.6155], ["O", 0.6462, 0.9219, 0.4041], ["Lu", 0.309, 0.1254, 0.5947], ["O", 0.5455, 0.5169, 0.5991], ["O", 0.5132, 0.4146, 0.3483], ["O", 0.5756, 0.1692, 0.1683], ["Lu", 0.6304, 0.6371, 0.7427], ["Nb", 0.1242, 0.7153, 0.8089], ["O", 0.2419, 0.5061, 0.2657], ["Lu", 0.1502, 0.6203, 0.1309], ["Nb", 0.0465, 0.1414, 0.4058], ["O", 0.1861, 0.2463, 0.9551], ["O", 0.2369, 0.4691, 0.0059], ["Lu", 0.3888, 0.5628, 0.9618], ["O", 0.4508, 0.2037, 0.6846], ["Lu", 0.3762, 0.5713, 0.6479], ["Lu", 0.1113, 0.4175, 0.6161], ["Nb", 0.7921, 0.0035, 0.0509], ["O", 0.642, 0.2209, 0.4524], ["Lu", 0.2801, 0.8464, 0.0541], ["O", 0.2922, 0.7076, 0.8792], ["O", 0.3378, 0.6741, 0.1257], ["O", 0.741, 0.4392, 0.1196], ["O", 0.1265, 0.8094, 0.1481], ["Lu", 0.3083, 0.8772, 0.4037], ["Lu", 0.3395, 0.8702, 0.7674], ["Lu", 0.8471, 0.6427, 0.523], ["Nb", 0.1594, 0.075, 0.9083], ["O", 0.6484, 0.9265, 0.0999], ["Lu", 0.4255, 0.5756, 0.2776], ["O", 0.6407, 0.0013, 0.6503], ["O", 0.0146, 0.1019, 0.8478], ["Lu", 0.0355, 0.8685, 0.5833], ["Lu", 0.7782, 0.9043, 0.7596], ["Lu", 0.9773, 0.1627, 0.6762], ["Lu", 0.7425, 0.0609, 0.5], ["O", 0.9801, 0.3458, 0.7643], ["O", 0.1507, 0.7945, 0.4316], ["O", 0.4018, 0.9288, 0.9415], ["O", 0.0567, 0.6524, 0.9598], ["O", 0.3572, 0.9431, 0.2203], ["O", 0.1956, 0.0461, 0.0791], ["O", 0.0138, 0.2737, 0.5138], ["O", 0.7925, 0.6663, 0.1252], ["O", 0.2003, 0.7664, 0.6687], ["O", 0.0119, 0.5525, 0.5217], ["Lu", 0.1974, 0.347, 0.1456], ["Lu", 0.5523, 0.8446, 0.5497], ["O", 0.912, 0.8027, 0.4534], ["O", 0.904, 0.079, 0.3851], ["Lu", 0.8846, 0.5176, 0.2219], ["O", 0.5807, 0.6764, 0.215], ["O", 0.2701, 0.0669, 0.7841], ["O", 0.6896, 0.3417, 0.8661], ["O", 0.3411, 0.2199, 0.1872], ["O", 0.7396, 0.7484, 0.8478], ["O", 0.3401, 0.1203, 0.3993], ["O", 0.1583, 0.8916, 0.8888], ["O", 0.2527, 0.496, 0.5308], ["O", 0.7718, 0.4997, 0.6564], ["O", 0.511, 0.4672, 0.0986], ["O", 0.9758, 0.7706, 0.7417], ["O", 0.3744, 0.9364, 0.5775], ["O", 0.7904, 0.2333, 0.6784], ["O", 0.884, 0.9123, 0.9408], ["O", 0.857, 0.9144, 0.1869], ["O", 0.8883, 0.9971, 0.6348], ["Lu", 0.8744, 0.7121, 0.9602], ["Lu", 0.6997, 0.8278, 0.2444], ["O", 0.0286, 0.4416, 0.111], ["O", 0.4744, 0.7422, 0.7006], ["O", 0.5006, 0.2126, 0.9275], ["Lu", 0.6517, 0.4179, 0.476], ["O", 0.1201, 0.2219, 0.2773], ["Lu", 0.0114, 0.8474, 0.2891], ["Lu", 0.0605, 0.4469, 0.9172], ["Nb", 0.2597, 0.0878, 0.237], ["Lu", 0.6438, 0.2892, 0.0515], ["O", 0.3912, 0.4621, 0.7955], ["O", 0.1326, 0.5455, 0.7663], ["O", 0.1412, 0.9992, 0.3256], ["O", 0.2101, 0.2718, 0.6849], ["Lu", 0.6151, 0.1721, 0.7649], ["O", 0.8066, 0.1664, 0.0673], ["O", 0.7794, 0.5261, 0.3857], ["Nb", 0.8137, 0.3929, 0.7746], ["Lu", 0.5182, 0.0448, 0.0189], ["O", 0.6778, 0.0354, 0.9003]]}, "run_times": ["r²SCAN and HSE06 on the channel's crystal in our DFT code (8 atoms): 44 s on 16 vCPUs (Intel Xeon).", "melt, quench and vibrations of the glass with PET-MAD, 6 runs (97 atoms): 1,329 to 2,010 s each on 4 vCPUs (AMD EPYC).", "r²SCAN relaxation of the glass in our DFT code, 6 runs (97 atoms): 273 to 739 s each on 16 vCPUs (AMD EPYC, Intel Xeon).", "levels of the glass in our DFT code, once with HSE06 and twice with dielectric-dependent PBE0, 6 runs (97 atoms): 426 to 584 s each on 16 vCPUs (AMD EPYC).", "melt and quench of the insulator on the channel with PET-MAD, 10 runs (223 atoms): 805 to 1,343 s each on 16 vCPUs (AMD EPYC).", "r²SCAN relaxation of the stack in our DFT code, 10 runs (223 atoms): 290 to 1,393 s each on 16 vCPUs (AMD EPYC, Intel Xeon)."]}